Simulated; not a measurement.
{"formula": "Ag2CdSiS4", "space_group": "Pmn2_1", "property": "Seebeck coefficient against doping and temperature", "of": {"carriers": "holes"}, "method": {"name": "Boltzmann equation at a constant relaxation time, on HSE06's bands with spin–orbit coupling, as our own script fitted them to its levels and r²SCAN's", "program": "The DFT code and BoltzTraP2 26.3.1", "known_error": "In our only tests with gaps over 1 eV in r²SCAN, on three oxides and TiCoSb, whose gaps reach 2.2 eV, it fell short of all 14 measured coefficients, typically by a third."}, "notes": ["BoltzTraP2 interpolated the bands from 105 k-points that symmetry leaves distinct, and misses further points near the edges by about 1 meV.", "Each mass is that of one parabolic band with as many holes and the same conductivity or Seebeck coefficient.", "The values without an axis are for grains of all orientations side by side.", "While one sign of carrier conducts, the coefficient depends on how the relaxation time changes with energy, and not on its length. The second set of values has scattering in proportion to the density of states, which in doped crystals missed measurements by more, nearly always falling short, and sometimes had the wrong sign.", "Doping only moves the Fermi level in the static crystal's bands, which is crude at 10²¹ per cm³. Phonon drag and polarons are left out, and whether the crystal can be so doped or so heated isn't calculated.", "The remaining notes are on the crystal's structure and ground state.", "r²SCAN puts Cu's and Ag's filled d levels too high, so such a compound's gap is typically 0.6 to 1.1 eV too narrow, and can close."], "structure": {"cell": {"a": 7.648, "b": 7.045, "c": 6.606}, "sites": [["Ag", "4b", 0.2397, 0.173, 0], ["Cd", "2a", 0, 0.3633, 0.4814], ["Si", "2a", 0, 0.6766, 0.9834], ["S", "2a", 0, 0.3945, 0.8679], ["S", "2a", 0, 0.6815, 0.3057], ["S", "4b", 0.2263, 0.8279, 0.88]], "relaxed_in": "r²SCAN", "starting_structure": "a calculated one from the Materials Cloud three-dimensional crystals database, as copied in the data set Massive Atomic Diversity"}, "values": {"net_doping_per_cm3": [1e+18, 1e+19, 1e+20, 1e+21], "seebeck_coefficient_microvolt_per_K": {"300 K": [512, 316, 143, 53], "600 K": [623, 426, 238, 95], "900 K": [688, 490, 296, 127]}, "seebeck_coefficient_with_scattering_by_density_of_states_microvolt_per_K": {"300 K": [452, 257, 88, 9], "600 K": [544, 346, 158, 28], "900 K": [603, 406, 212, 53]}, "seebeck_coefficient_by_axis_microvolt_per_K": {"a": {"300 K": [513, 317, 144, 54], "600 K": [624, 427, 239, 96], "900 K": [688, 490, 297, 126]}, "b": {"300 K": [507, 312, 136, 49], "600 K": [613, 416, 228, 91], "900 K": [679, 482, 288, 123]}, "c": {"300 K": [516, 320, 148, 58], "600 K": [632, 434, 247, 96], "900 K": [697, 500, 306, 135]}}, "conductivity_over_relaxation_time_1e18_per_ohm_m_s": {"300 K": [0.029, 0.28, 2.7, 20], "600 K": [0.025, 0.25, 2.4, 19], "900 K": [0.021, 0.21, 2.0, 16]}, "conductivity_over_relaxation_time_by_axis_1e18_per_ohm_m_s": {"a": {"300 K": [0.055, 0.54, 5.2, 40], "600 K": [0.048, 0.48, 4.6, 36], "900 K": [0.04, 0.4, 3.9, 31]}, "b": {"300 K": [0.019, 0.19, 1.8, 11], "600 K": [0.016, 0.15, 1.5, 10], "900 K": [0.012, 0.12, 1.2, 9.1]}, "c": {"300 K": [0.012, 0.12, 1.1, 10], "600 K": [0.011, 0.11, 1.1, 8.9], "900 K": [0.0094, 0.094, 0.92, 7.7]}}, "fermi_level_below_the_valence_band_top_eV": {"300 K": [-0.09, -0.03, 0.06, 0.23], "600 K": [-0.24, -0.12, 0.01, 0.21], "900 K": [-0.42, -0.24, -0.06, 0.17]}, "conductivity_mass_in_electron_masses": {"300 K": [0.99, 0.99, 1.0, 1.4], "600 K": [1.1, 1.1, 1.2, 1.5], "900 K": [1.4, 1.4, 1.4, 1.8]}, "seebeck_mass_in_electron_masses": {"300 K": [1.2, 1.2, 1.2, 1.8], "600 K": [1.4, 1.4, 1.4, 1.7], "900 K": [1.5, 1.5, 1.5, 1.6]}, "highest_power_factor_over_relaxation_time_1e10_W_per_m_K2_s": {"300 K": 6.5, "600 K": 18, "900 K": 27}, "doping_at_that_power_factor_per_cm3": {"300 K": 6e+20, "600 K": 5e+20, "900 K": 6e+20}, "seebeck_coefficient_at_that_power_factor_microvolt_per_K": {"300 K": 70, "600 K": 130, "900 K": 160}, "with_a_coefficient_of_at_least_100_microvolt_per_K": {"highest_power_factor_over_relaxation_time_1e10_W_per_m_K2_s": {"300 K": 5.8}, "doping_at_that_power_factor_per_cm3": {"300 K": 2e+20}, "seebeck_coefficient_at_that_power_factor_microvolt_per_K": {"300 K": 101}}, "gap_of_these_bands_eV": 2.2}, "ground_state": {"method": "r²SCAN", "program": "dft", "energy_above_hull_meV_per_atom": 0, "magnetic_order": "none"}, "notes_on_the_results": {"notes": ["The bands are r²SCAN's, corrected by a fit to HSE06's own levels at 38 k-points. Near the edges the fit misses a point that is left out of it by about 1 meV, on average.", "The bands have a gap of 2.20 eV, against a gap of 1.51 eV in r²SCAN with spin–orbit coupling.", "Within 0.3 eV of their top, the valence bands have maxima at Γ (one valley) and at Γ (one valley, 0.13 eV lower).", "The highest power factor is sought among the dopings of 10¹⁷ to 10²¹ per cm³ that give the coefficient the carriers' own sign, and leave the Fermi level within 0.5 eV of the gap. At 300 K its coefficient is under 100 μV/K in size, so the carriers' own conduction of heat would leave a poor thermoelectric."]}, "run_times": {"this_property": ["r²SCAN+SOC single point with band energies, 4 runs (16 atoms, 36 k-points): from 54 s (bands at 8 k-points) to 3.0 min (bands at 59 k-points) on 16 vCPUs, summing to 7.1 min.", "Gaussian-process model of a hybrid's correction to the bands, 3 runs: 1 to 2 s each on 4 vCPUs (AMD EPYC), summing to 4 s.", "HSE06+SOC single point with band energies, 5 runs (16 atoms, 3×3×3 k-mesh, bands at 6 k-points, light settings): 4.8 to 5.8 min each on 32 vCPUs (AMD EPYC), summing to 26 min.", "BoltzTraP2, band interpolation and Boltzmann transport (16 atoms, 16 bands, 105 irreducible k-points): 5 s on 4 vCPUs (AMD EPYC).", "BoltzTraP2, band interpolation and search for valleys (16 atoms, 16 bands, 105 irreducible k-points): 2 s on 4 vCPUs (AMD EPYC).", "Together these used 16 vCPU-hours."]}}